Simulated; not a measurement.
{"material": "amorphous SiO₂/largely crystalline HfO₂ with an oxide layer of Li", "family": "dipole layers between amorphous silica and largely crystalline hafnia", "design": {"dopant": "Li", "codopant": null, "share": 50}, "added_cations_1e14_per_cm2": {"Li": 7.26}, "method": "Learned potentials made this structure. NEP89 quenched the two films, and PET-MAD relaxed them, and then, with every mass set to 25 u, melted the middle of the stack at 5000 K, held it at 3200 K for 4.5 ps, cooled it to 1400 K in 9 ps and then to 100 K, and relaxed it. r²SCAN at 500 eV (PAW, Γ point, dipole correction) then relaxed it for up to 12 steps, towards 0.12 eV/Å. Atoms tagged 0 stayed where the potentials put them, and those tagged 2 moved as one body. The undoped stacks' and crystalline oxides' values were calculated beforehand in the DFT code, with the same PAW files. A threshold shift is the vacuum step of a blank, which is the same stack with a layer of HfO₂, less this stack's.", "check_against_measurements": "This method missed its check: for six elements, differences between mean shifts were 0.32 V off, where 0.25 was allowed and predicting no change gives 0.44. That supports a large change's direction, and not its size. The other quantities are unchecked. No measured shift was compared for Li.", "limits": "There is no silicon channel, gate metal or fixed charge, and the layer was put at the interface by hand. The potentials have no explicit long-range electrostatics. PET-MAD's energies favour large dipoles more than r²SCAN's do, so it probably exaggerates differences between layers. The slab's free faces can set its gap. The melt's height is fixed by an assumed volume for each oxide, which the added thickness mostly repeats.", "note": "This is one small glass. Its step scatters from glass to glass by 0.6 to 1.2 V, depending on the layer, so only the mean of many is a prediction. A state's shares are as the DFT code divides it among the atoms, and another division would give other shares.", "zero_of_the_shifts": "The blank only adds HfO₂ to HfO₂, which should shift nothing, yet its vacuum step lies 0.26 ± 0.05 V from that of the stack with no layer, for an unknown cause. So the zero of these shifts is unsure by about that much, and those from the blank were mostly more negative than the measured ones.", "threshold_shift_of_all_cells_V": {"mean": -0.852, "standard_error": 0.079, "cells": 126, "mean_from_the_stack_with_no_layer": -0.586}, "r2SCAN": {"vacuum_step_hafnia_less_silica_eV": -1.812, "slab_gap_eV": 3.708, "highest_filled_state_shares": {"Si": 0.04, "O": 0.93, "Hf": 0.0, "Li": 0.03}, "lowest_empty_state_shares": {"Si": 0.0, "O": 0.38, "Hf": 0.62, "Li": 0.0}, "threshold_shift_V": 0.268, "largest_force_left_eV_per_angstrom": 0.069, "dopants": {"Li": {"effective_coordination_number": 3.31, "oxygen_bond_angstrom": 1.976, "share_of_its_oxygens_on_Si": 0.44, "share_of_its_oxygens_on_Hf": 0.72}}, "Si_O_Si_bridges": 44, "oxygens_on_one_Si": 9, "O_O_bonds": 0}, "structure_from_the_learned_potentials": {"cell_angstrom": [10.5, 10.5, 27.0], "elements": "Si O Si Si Si O O O O Si O O Si O O O O O Si O O Si O O Si Si O Si O Si O O O O Si O O Si O Si O O O Si Si O Si Si Si O Si O O O Si O O O O O O O O Si O O O O O Si O O Hf O Hf O O O O O O Hf O O O Hf Hf O Hf O O Hf Hf Hf O O Hf O Hf O O Hf Hf Hf O Hf O O O Hf O O Hf Hf Hf O O O O O O Hf O O Hf O O O O O O O O O O Hf O O Hf Hf O O O O Li Li Li O O Li Li Li Li O Li O", "tags": "000010011100010000011100110110011101101110000110110000111001101111001000221212122212212122222111211121122122221122122121122111222221111112111111111111111111", "positions_angstrom": [[8.664, 9.329, 6.053], [10.185, 8.838, 5.992], [7.684, 6.596, 5.906], [7.259, 2.282, 8.332], [7.906, 9.674, 12.767], [2.057, 10.131, 5.974], [5.978, 1.662, 7.538], [3.006, 5.762, 11.543], [5.073, 7.6, 11.779], [2.806, 2.406, 8.901], [9.453, 3.037, 5.059], [3.985, 9.291, 7.449], [4.941, 5.082, 6.079], [10.083, 10.364, 9.474], [10.035, 4.465, 7.308], [1.264, 8.725, 8.037], [8.048, 9.364, 7.573], [1.68, 3.224, 8.105], [7.469, 8.053, 8.372], [3.821, 9.855, 12.304], [3.659, 7.37, 9.499], [2.202, 9.593, 12.141], [6.226, 5.941, 5.563], [8.746, 0.332, 5.442], [5.294, 4.384, 9.01], [4.166, 6.471, 10.782], [8.416, 2.32, 7.216], [9.128, 0.889, 10.327], [4.188, 3.206, 9.153], [5.539, 1.998, 5.992], [4.389, 0.881, 5.722], [1.685, 7.978, 15.365], [0.009, 7.848, 10.2], [7.797, 1.332, 9.525], [3.386, 0.126, 6.763], [2.1, 2.305, 10.371], [0.599, 4.598, 9.825], [2.026, 5.938, 5.926], [8.332, 10.352, 14.27], [5.1, 9.305, 11.498], [6.772, 3.713, 8.909], [6.88, 1.986, 5.069], [7.811, 8.13, 5.304], [4.512, 8.522, 8.75], [0.859, 4.606, 8.222], [10.019, 2.224, 10.643], [0.788, 3.222, 10.767], [1.22, 8.806, 6.416], [2.144, 7.118, 14.019], [5.296, 5.409, 10.258], [9.922, 4.499, 5.679], [8.8, 5.603, 5.284], [1.813, 5.718, 7.527], [5.887, 7.891, 8.231], [9.094, 7.48, 10.974], [0.961, 3.836, 12.223], [6.458, 9.966, 12.007], [4.932, 5.23, 7.682], [3.539, 5.602, 5.461], [1.888, 9.594, 10.527], [1.358, 0.076, 13.027], [0.9, 5.006, 5.163], [4.911, 9.582, 9.923], [0.69, 9.152, 9.519], [8.782, 0.322, 11.797], [8.805, 8.401, 12.285], [4.967, 3.49, 5.768], [1.839, 7.519, 5.673], [1.951, 8.073, 12.731], [8.409, 1.913, 5.645], [7.998, 6.759, 7.52], [3.024, 1.074, 8.007], [6.138, 5.266, 20.415], [7.249, 3.516, 20.125], [4.663, 10.428, 17.719], [9.97, 0.014, 19.927], [5.373, 3.919, 15.984], [7.58, 1.767, 21.939], [8.893, 8.229, 16.859], [4.771, 1.764, 21.891], [9.97, 3.509, 19.923], [3.473, 0.013, 21.514], [2.862, 3.462, 17.526], [2.001, 0.013, 20.122], [7.251, 0.018, 20.125], [10.171, 10.386, 17.76], [0.886, 1.763, 20.404], [2.134, 3.312, 14.88], [0.888, 8.764, 20.407], [2.329, 8.764, 21.937], [2.328, 1.766, 21.93], [8.725, 3.514, 21.512], [0.887, 5.262, 20.405], [9.333, 6.684, 17.942], [9.842, 2.315, 13.64], [6.938, 8.545, 13.936], [6.138, 8.768, 20.413], [7.926, 7.956, 9.903], [2.012, 7.413, 17.237], [9.045, 4.951, 14.542], [4.722, 0.016, 19.931], [5.086, 7.092, 17.74], [0.289, 3.991, 14.227], [8.725, 0.016, 21.514], [7.582, 5.265, 21.941], [1.772, 2.164, 16.518], [10.023, 1.764, 21.883], [4.772, 5.265, 21.89], [2.0, 7.014, 20.123], [6.135, 1.767, 20.414], [7.58, 2.645, 15.506], [3.582, 8.588, 17.753], [3.474, 7.013, 21.515], [3.471, 3.514, 21.514], [7.342, 9.22, 15.872], [9.968, 7.012, 19.923], [4.771, 8.763, 21.887], [0.716, 8.705, 18.274], [2.328, 5.263, 21.936], [6.116, 7.292, 15.977], [5.592, 1.781, 18.202], [8.727, 7.014, 21.515], [7.581, 8.77, 21.94], [6.122, 8.808, 18.272], [4.757, 3.593, 17.827], [5.83, 5.296, 18.351], [4.72, 7.014, 19.93], [10.023, 5.262, 21.88], [4.72, 3.514, 19.932], [2.0, 3.515, 20.118], [10.023, 8.759, 21.883], [6.564, 5.407, 13.836], [1.287, 5.786, 13.914], [5.775, 10.395, 16.064], [0.631, 1.601, 18.288], [5.62, 7.046, 13.957], [10.338, 3.035, 16.136], [7.25, 7.017, 20.13], [9.174, 1.509, 15.263], [7.377, 4.586, 15.582], [0.424, 0.419, 15.967], [8.354, 5.137, 17.322], [3.182, 0.766, 16.769], [3.47, 6.079, 17.085], [0.816, 5.897, 11.415], [3.378, 4.653, 15.64], [2.648, 4.494, 12.787], [0.641, 5.944, 17.812], [9.243, 5.997, 11.455], [8.302, 5.438, 12.873], [9.732, 3.57, 17.886], [5.932, 1.838, 15.738], [1.263, 9.831, 14.721], [3.699, 6.692, 14.276], [10.471, 1.084, 12.514], [8.423, 0.293, 16.93]]}, "structure_after_r2SCAN": {"cell_angstrom": [10.5, 10.5, 27.0], "elements": "Si O Si Si Si O O O O Si O O Si O O O O O Si O O Si O O Si Si O Si O Si O O O O Si O O Si O Si O O O Si Si O Si Si Si O Si O O O Si O O O O O O O O Si O O O O O Si O O Hf O Hf O O O O O O Hf O O O Hf Hf O Hf O O Hf Hf Hf O O Hf O Hf O O Hf Hf Hf O Hf O O O Hf O O Hf Hf Hf O O O O O O Hf O O Hf O O O O O O O O O O Hf O O Hf Hf O O O O Li Li Li O O Li Li Li Li O Li O", "tags": "000010011100010000011100110110011101101110000110110000111001101111001000221212122212212122222111211121122122221122122121122111222221111112111111111111111111", "positions_angstrom": [[8.664, 9.329, 6.053], [10.185, 8.838, 5.992], [7.684, 6.596, 5.906], [7.259, 2.282, 8.332], [7.821, 9.711, 12.718], [2.057, 10.131, 5.974], [5.978, 1.662, 7.538], [2.946, 5.811, 11.538], [4.994, 7.656, 11.748], [2.81, 2.407, 8.899], [9.453, 3.037, 5.059], [3.985, 9.291, 7.449], [4.941, 5.082, 6.079], [10.063, 10.376, 9.4], [10.035, 4.465, 7.308], [1.264, 8.725, 8.037], [8.048, 9.364, 7.573], [1.68, 3.224, 8.105], [7.469, 8.053, 8.372], [3.774, 9.904, 12.298], [3.637, 7.374, 9.473], [2.143, 9.706, 12.111], [6.226, 5.941, 5.563], [8.746, 0.332, 5.442], [5.291, 4.39, 9.011], [4.119, 6.486, 10.765], [8.416, 2.32, 7.216], [9.129, 0.884, 10.287], [4.195, 3.201, 9.14], [5.539, 1.998, 5.992], [4.389, 0.881, 5.722], [1.403, 8.143, 15.304], [-0.015, 7.902, 10.237], [7.784, 1.335, 9.522], [3.386, 0.126, 6.763], [2.111, 2.333, 10.375], [0.584, 4.607, 9.816], [2.026, 5.938, 5.926], [8.176, 10.449, 14.199], [5.038, 9.357, 11.463], [6.773, 3.718, 8.913], [6.88, 1.986, 5.069], [7.811, 8.13, 5.304], [4.512, 8.522, 8.75], [0.859, 4.606, 8.222], [10.029, 2.214, 10.603], [0.782, 3.23, 10.75], [1.22, 8.806, 6.416], [1.911, 7.268, 13.984], [5.255, 5.416, 10.265], [9.922, 4.499, 5.679], [8.8, 5.603, 5.284], [1.813, 5.718, 7.527], [5.887, 7.891, 8.231], [9.058, 7.515, 10.984], [0.915, 3.866, 12.198], [6.413, 10.031, 11.906], [4.932, 5.23, 7.682], [3.539, 5.602, 5.461], [1.86, 9.68, 10.496], [1.339, 0.235, 12.99], [0.9, 5.006, 5.163], [4.849, 9.62, 9.895], [0.675, 9.177, 9.503], [8.783, 0.294, 11.747], [8.7, 8.392, 12.318], [4.967, 3.49, 5.768], [1.839, 7.519, 5.673], [1.798, 8.204, 12.678], [8.409, 1.913, 5.645], [7.998, 6.759, 7.52], [3.024, 1.074, 8.007], [5.77, 5.532, 20.351], [6.881, 3.782, 20.06], [4.375, 10.669, 17.635], [9.603, 0.28, 19.863], [5.114, 4.129, 15.923], [7.212, 2.033, 21.874], [8.558, 8.413, 16.838], [4.403, 2.029, 21.826], [9.602, 3.775, 19.858], [3.105, 0.279, 21.449], [2.594, 3.683, 17.456], [1.633, 0.278, 20.057], [6.883, 0.284, 20.061], [9.859, 10.644, 17.697], [0.518, 2.029, 20.34], [1.885, 3.489, 14.838], [0.52, 9.029, 20.342], [1.961, 9.03, 21.872], [1.96, 2.032, 21.866], [8.358, 3.779, 21.447], [0.52, 5.528, 20.341], [8.965, 6.86, 17.894], [9.636, 2.434, 13.517], [6.746, 8.665, 13.881], [5.77, 9.033, 20.349], [7.906, 7.991, 9.906], [1.68, 7.654, 17.201], [8.8, 5.072, 14.408], [4.354, 0.282, 19.866], [4.742, 7.338, 17.671], [0.06, 4.13, 14.105], [8.357, 0.282, 21.449], [7.214, 5.53, 21.876], [1.493, 2.381, 16.467], [9.655, 2.03, 21.819], [4.404, 5.531, 21.825], [1.632, 7.279, 20.058], [5.767, 2.033, 20.35], [7.269, 2.767, 15.256], [3.249, 8.844, 17.675], [3.106, 7.278, 21.45], [3.103, 3.779, 21.449], [7.068, 9.422, 15.796], [9.6, 7.278, 19.859], [4.404, 9.029, 21.822], [0.397, 8.972, 18.216], [1.961, 5.529, 21.871], [5.813, 7.52, 15.939], [5.291, 2.017, 18.154], [8.36, 7.28, 21.45], [7.214, 9.036, 21.876], [5.779, 9.054, 18.221], [4.484, 3.831, 17.759], [5.511, 5.561, 18.294], [4.352, 7.28, 19.866], [9.656, 5.528, 21.816], [4.352, 3.78, 19.867], [1.633, 3.781, 20.054], [9.656, 9.025, 21.818], [6.31, 5.57, 13.764], [1.056, 5.938, 13.838], [5.492, 10.595, 15.978], [0.293, 1.878, 18.222], [5.379, 7.2, 13.942], [10.046, 3.215, 16.016], [6.882, 7.283, 20.066], [8.916, 1.678, 15.137], [7.144, 4.7, 15.445], [0.164, 0.61, 15.921], [8.062, 5.295, 17.205], [2.901, 0.982, 16.666], [3.126, 6.314, 17.057], [0.763, 5.942, 11.347], [3.056, 4.864, 15.626], [2.547, 4.591, 12.827], [0.298, 6.181, 17.806], [9.187, 6.012, 11.413], [8.044, 5.55, 12.751], [9.46, 3.755, 17.794], [5.592, 2.043, 15.558], [1.116, 10.047, 14.704], [3.46, 6.849, 14.271], [10.386, 1.159, 12.502], [8.134, 0.506, 16.82]]}, "run_times": ["melt and quench of 2 cells with the learned potential PET-MAD, 64 runs (156 atoms): 1,979 to 5,468 s each on 4 vCPUs (AMD EPYC, Intel Xeon).", "r²SCAN relaxation, 126 runs (156 atoms): 79 to 797 s each on 16 vCPUs (AMD EPYC, Intel Xeon).", "HSE06 single point, 4 runs (156 atoms): 360 to 636 s each on 16 vCPUs (AMD EPYC, Intel Xeon)."]}